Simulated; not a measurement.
{"fragment": "Ru(cymene)(chd)", "formula": "RuC16H22", "abbreviations": {"cymene": "p-cymene, C10H14", "chd": "1,3-cyclohexadiene, C6H8"}, "face": "Ru(0001)", "about": "Part of a network of reactions for the thermal atomic layer deposition of Ru on itself. The slab was cut from the crystal at rev-vdW-DF2's lattice (a = 2.711, c = 4.276 Å), and is 6.4 Å thick, with its lowest 50% of atoms held. In rev-vdW-DF2's tests of this slab with Cl, CO and an adatom, a finer k-mesh than the energies' moved an energy of adsorption by up to 0.01 eV (0.5%), a wider cell (where the site was the same) by 0.01 eV (0.6%), and more held layers by 0.07 eV (3.3%), where the percentages are of those energies' mean size.", "method": "Plane-wave PAW DFT. rev-vdW-DF2 made the structures and vibrations, from starts that learned potentials proposed, and r²SCAN+rVV10, optB88-vdW and RPBE are single points on those structures. optB88-vdW is close kin to rev-vdW-DF2, so their agreement shows little, and RPBE has no dispersion, so it binds large fragments too weakly. A star marks what is adsorbed. Each fragment is alone in its cell on a clean face, where a film that grows is crowded and rough. Energies are electronic, with no zero-point energy unless they say so. The slab is Ru100, with its lowest 50 atoms held, in a cell of 1.59 nm² by 27.5 Å, with a dipole correction. Its k-mesh is 2×2 shifted for structures and 3×3 shifted for energies, which are extrapolated from a Gaussian smearing of 0.2 eV. Each energy had a search for lower electronic states. rev-vdW-DF2's also tested for a magnet, and the other methods have spin only where it found one. Free molecules and solids were relaxed in rev-vdW-DF2 too, in cells and meshes of their own, and each method has one cutoff for them and the slab. Atoms count as bonded within 1.22 times the sum of their covalent radii plus 0.1 Å, and hollows of different stacking aren't told apart. Wavenumbers are with the slab held still, so by the reduced mass the stretch of a bond to one of its atoms is too low, by up to about half where that atom is much the lighter.", "search": "The learned potential PET-MAD relaxed 64 starts, which were made by bringing the free molecule down onto the face, so a form that lies behind a barrier isn't among them. It then tried 32 changes to the lowest. Another learned potential relaxed 96 more starts. DFT relaxed 4 of the proposed structures. Its metal stayed off the slab. ", "known_errors": ["Against 9 binding energies of H, O and small molecules on Ru, Rh and Ir, derived from measurements, the mean absolute error was 0.33 eV (29% of the mean size) in rev-vdW-DF2, 0.49 (43%) in r²SCAN+rVV10, 0.33 (29%) in optB88-vdW and 0.29 (25%) in RPBE. In rev-vdW-DF2, all of them were too strong. RPBE's error is mostly that of NH₃ and two alkanes, which it binds too weakly or not at all. In rev-vdW-DF2, 7 differences between them of over 0.2 eV (0.61 on average) were 25% off, and 100% had the right sign. So rev-vdW-DF2 missed our pass mark (0.2 eV and 25%, with differences under 50% off and 85% right in sign). Trends between faces are barely tested. No measured case had a halogen, a precursor or a large ligand, or was on Mo or a compound.", "In all 26 whole reactions that were checked against tabulated enthalpies (of metal halides, carbonyls and RuO₄), all four methods put the way from the gaseous precursor to the film too far uphill, by a mean 1.6 to 1.9 eV a molecule (47% to 57% of the mean size). Their spread doesn't show this error, and how it's shared among the steps is unknown.", "A random 75 early fragments were searched again, about three times as hard and from another seed. In rev-vdW-DF2 that found a state over 0.1 eV lower (3% of a mean formation energy) in 6 of them, by at most 0.8 eV. The larger ones among them had had about 50 to 65 starts on PET-MAD, where later ones have 112."], "adsorption_energy_eV": {"reaction": "Ru(cymene)(chd)(g) → Ru(cymene)(chd)*", "rev-vdW-DF2": -1.84, "r²SCAN+rVV10": -2.34, "optB88-vdW": -1.76, "RPBE": 1.03, "range": "3.37 eV, 193% of their mean size (0.58 eV without RPBE)", "signs": "differ, but only by RPBE's"}, "formation_energy_eV": {"reaction": "Ru(solid) + 16 CH4(g) → Ru(cymene)(chd)* + 21 H2(g)", "rev-vdW-DF2": 14.04, "r²SCAN+rVV10": 15.53, "optB88-vdW": 14.07, "RPBE": 19.37, "range": "5.33 eV, 34% of their mean size (1.49 eV without RPBE)", "signs": "agree"}, "desorption": {"about": "Whole, by detailed balance with an ideal gas, assuming that every collision sticks with no barrier, on 15 sites a nm². It may react sooner. The adsorbate's atoms vibrate harmonically on a rigid slab, with imaginary modes and those under 50 cm⁻¹ raised to that, which understates the entropy of what is loosely bound.", "°C": [200, 300, 400], "rev-vdW-DF2_zero_point_change_on_adsorbing_eV": -0.14, "free_energy_of_adsorption_at_10_Pa_eV": {"rev-vdW-DF2": [-0.48, -0.18, 0.11], "r²SCAN+rVV10": [-0.99, -0.69, -0.39], "optB88-vdW": [-0.41, -0.11, 0.18]}, "log10_rate_constant_per_s": {"rev-vdW-DF2": [-1.5, 2.0, 4.4], "r²SCAN+rVV10": [-6.8, -2.4, 0.6], "optB88-vdW": [-0.7, 2.7, 5.0], "range": [6.1, 5.1, 4.4]}, "unbound_at_this_structure_or_too_weakly_bound_for_a_rate_in": ["RPBE"]}, "in_rev-vdW-DF2": {"bonded": "C to 1 Ru (×3); H to 1 Ru", "bonds_to_the_slab_Å": {"C6–Ru(s)": [2.24], "C9–Ru(s)": [2.28], "H13–Ru(s)": [1.92], "C22–Ru(s)": [2.27]}, "own_bonds_Å": {"Ru1–C6": 2.3, "C2–C6": 1.52, "Ru1–C7": 2.32, "C6–C7": 1.46, "Ru1–C9": 2.32, "C7–C9": 1.47, "Ru1–C11": 2.13, "C9–C11": 1.47, "C11–C12": 1.51, "C12–H13": 1.15, "C12–C14": 1.53, "C12–C18": 1.53, "Ru1–C22": 2.31, "C11–C22": 1.47, "Ru1–C24": 2.32, "C6–C24": 1.46, "C22–C24": 1.47, "Ru1–C26": 2.13, "Ru1–C28": 2.13, "C26–C28": 1.43, "Ru1–C30": 2.15, "C28–C30": 1.44, "C30–C32": 1.52, "C32–C35": 1.54, "Ru1–C38": 2.14, "C26–C38": 1.44, "C35–C38": 1.52}, "bader_charge_e": -0.09, "bader_charges_e": {"Ru1": 0.65, "C2": 0.03, "C6": -0.15, "C7": -0.16, "C9": -0.18, "C11": -0.07, "C12": 0.06, "C14": 0.02, "C18": 0.02, "C22": -0.18, "C24": -0.16, "C26": -0.1, "C28": -0.1, "C30": -0.11, "C32": 0.05, "C35": 0.05, "C38": -0.11}, "work_function_eV": {"clean": 5.29, "with_it": 3.95}, "d_band_centre_of_the_bonded_atoms_when_clean_eV": -1.46, "largest_move_of_a_slab_atom_Å": 0.06, "wavenumbers_cm-1": "32 37 42 57 66 84 101 103 141 154 156 160 177 194 199 223 228 248 254 261 334 336 363 377 392 404 417 438 456 459 488 518 559 560 573 612 634 720 777 780 792 813 829 842 845 850 851 862 873 889 912 916 938 947 984 989 994 1004 1013 1015 1044 1050 1061 1094 1094 1122 1124 1149 1158 1203 1210 1220 1237 1255 1256 1295 1299 1308 1327 1331 1344 1362 1372 1375 1381 1384 1409 1416 1417 1424 1431 1436 1443 1452 1452 2357 2827 2885 2901 2915 2932 2933 2946 2963 2973 2983 2984 2995 2996 3019 3023 3024 3027 3071 3081 3083 3084", "poses_and_their_eV_above_it_on_the_structures_mesh": [["C to 1 Ru (×3); H to 1 Ru", 0.0], ["C to 1 Ru (×3); H to 1 Ru", 0.09], ["C to 1 Ru (×3); H to 1 Ru", 0.15]], "structure_Å": "Ru1 0.00 0.00 4.08; C2 2.49 -1.42 2.75; H3 3.40 -0.92 2.36; H4 2.58 -1.43 3.85; H5 2.50 -2.47 2.41; C6 1.23 -0.71 2.28; C7 -0.06 -1.39 2.23; H8 -0.07 -2.48 2.41; C9 -1.34 -0.68 2.32; H10 -2.20 -1.28 2.63; C11 -1.35 0.76 2.61; C12 -2.64 1.49 2.88; H13 -3.15 1.77 1.88; C14 -2.46 2.85 3.55; H15 -3.44 3.34 3.66; H16 -1.83 3.53 2.96; H17 -2.02 2.74 4.56; C18 -3.71 0.65 3.56; H19 -3.38 0.32 4.56; H20 -3.98 -0.24 2.97; H21 -4.63 1.24 3.68; C22 -0.11 1.49 2.32; H23 -0.03 2.53 2.62; C24 1.16 0.75 2.22; H25 2.09 1.32 2.39; C26 -0.23 0.96 5.97; H27 -0.76 1.90 6.09; C28 -0.92 -0.29 5.98; H29 -2.00 -0.35 6.11; C30 -0.10 -1.43 5.68; H31 -0.62 -2.38 5.49; C32 1.28 -1.57 6.32; H33 1.17 -1.95 7.35; H34 1.85 -2.34 5.77; C35 2.02 -0.22 6.30; H36 2.97 -0.30 5.75; H37 2.30 0.09 7.32; C38 1.17 0.86 5.66; H39 1.69 1.81 5.45; Ru(s) 1.25 -0.74 0.04; Ru(s) -1.50 -0.76 0.05; Ru(s) -2.86 1.63 -0.01; Ru(s) -0.11 1.65 0.05"}, "run_times": ["a search for a fragment's poses with the learned potential PET-MAD (139 atoms): 688 s on 16 vCPUs (AMD EPYC).", "relaxations with a learned potential, and not DFT (139 atoms): 32 s on one shared H100.", "rev-vdW-DF2 relaxation of a slab, 5 runs (100 to 139 atoms): 82 to 790 s each on 16 vCPUs (AMD EPYC).", "rev-vdW-DF2 single point on a slab, with a search for lower electronic states, 3 runs (100 to 139 atoms): 43 to 1,062 s each on 16 vCPUs (AMD EPYC).", "r²SCAN+rVV10 single point on a slab, with a search for lower electronic states, 2 runs (100 to 139 atoms): 330 to 369 s each on 16 vCPUs (AMD EPYC).", "optB88-vdW single point on a slab, with a search for lower electronic states, 2 runs (100 to 139 atoms): 94 to 165 s each on 16 vCPUs (AMD EPYC).", "RPBE single point on a slab, with a search for lower electronic states, 2 runs (100 to 139 atoms): 73 to 108 s each on 16 vCPUs (AMD EPYC).", "rev-vdW-DF2 force constants of an adsorbate by finite differences in the DFT code, 7 runs (139 atoms): 1,069 to 1,722 s each on 16 vCPUs (AMD EPYC, Intel Xeon)."]}